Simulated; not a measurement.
{"formula": "SnS2", "space_group": "Fd-3m", "property": "point defect", "of": {"defect": "interstitial S"}, "method": {"name": "r²SCAN supercell at one k-point, searched from several starting structures in PBEsol, corrected for its size, and set against HSE06's band edges", "program": "VASP 6.6.1, with our DFT code for the band edges and the permittivity, and pydefect 0.10.1 for the correction", "known_error": "This sort of defect wasn't checked systematically, but donors' levels deeper than 0.1 eV were 0.4 eV from measured ones on average, and anion vacancies' 0.6 eV; formation energies were 0.5 eV off for Schottky and Frenkel pairs, nearly all in halides, and a like calculation of neutral oxygen vacancies was 0.8 eV off."}, "notes": ["The remaining notes are on the crystal's structure and ground state.", "The gap in r²SCAN is typically 20 to 30% too narrow, by our tests."], "caution": "Some of these results are doubtful; see the notes after them.", "structure": {"origin_choice": 2, "cell": {"a": 10.44}, "sites": [["Sn", "16c", 0, 0, 0], ["S", "32e", 0.2469, 0.2469, 0.2469]], "relaxed_in": "r²SCAN", "starting_structure": "a calculated one from the Materials Project"}, "values": {"host_band_gap_eV": 2.08, "stable_charges": [4, 3, 2, 1, 0], "further_charges_may_be_stable": true, "transition_levels": [{"charges": "+4/+3", "above_valence_band_eV": 0.34, "below_conduction_band_eV": 1.73}, {"charges": "+3/+2", "above_valence_band_eV": 0.43, "below_conduction_band_eV": 1.64}, {"charges": "+2/+1", "above_valence_band_eV": 0.9, "below_conduction_band_eV": 1.18}, {"charges": "+1/0", "above_valence_band_eV": 0.93, "below_conduction_band_eV": 1.15}], "formation_energy_with_fermi_level_at_valence_band_top_eV": {"+4": -1.33, "+3": -0.99, "+2": -0.56, "+1": 0.34, "0": 1.26, "-1": 4.33}, "formation_energy_with_fermi_level_in_mid_gap_eV": 1.26, "growth_for_these_energies": {"favours_the_defect": "most", "chemical_potentials_from_elements_at_0_K_eV": {"S": 0.0}, "in_equilibrium_with": ["elemental S"]}, "opposite_growth": {"chemical_potentials_from_elements_at_0_K_eV": {"S": -0.47}, "in_equilibrium_with": ["solid Sn₂S₃ from the Materials Project"], "adds_to_formation_energy_eV": 0.47}, "unpaired_electrons": {"+4": 0, "+3": 1, "+2": 0, "+1": 1, "0": 0}, "capture_of_a_carrier": {"charge_before": 1, "captures": "electron", "zero_phonon_line_eV": 1.15, "relaxation_energy_eV": 0.46, "mean_phonon_energy_meV": 27, "huang_rhys_factor": 17.4, "classical_barrier_to_nonradiative_capture_eV": 0.25, "emission_peak_if_radiative_eV": 0.69, "emission_width_at_300_K_eV": 0.38}}, "ground_state": {"method": "r²SCAN", "program": "our DFT code", "energy_above_hull_meV_per_atom": 0, "magnetic_order": "none"}, "notes_on_the_results": {"notes": ["Charges from +4 to −2 were calculated, in a supercell of 48 atoms whose images lie 10.4 Å apart. There, at one mean-value k-point, away from Γ, VASP relaxed 27 defect structures with PBEsol, and then, with r²SCAN, the best at each charge that the defect held. A relaxation stops, often at its first step in the second functional, once it is predicted to gain under 4 meV more in the first or 8 meV in the second, and that gain is counted. One that runs out of steps may have up to 50 meV left. The size correction (after Kumagai and Oba) uses a static permittivity of 12.6.", "Aligned by the mean electrostatic potential, HSE06's valence-band top lies 0.36 eV below r²SCAN's, and its conduction-band bottom 0.18 eV above r²SCAN's, whose gap is 1.54 eV with the supercell's settings. These values leave out spin–orbit coupling, which hardly changes the ground state's gap. Unless it is said below, a deep level stays put while those edges move, so its depth changes by that edge's shift.", "At a charge of 0, it has 1 S at 1.97 Å, and one S atom has moved 1.0 Å away from it. At a charge of +1, with one unpaired electron and 62% of the atoms' spin on two S, it has 1 S at 1.96 Å, and one S atom has moved 1.0 Å away from it. At a charge of +2, it has 2 S at 2.09 Å. At a charge of +3, with one unpaired electron and 38% of the atoms' spin on one S, it has 2 S at 2.01 Å. At a charge of +4, it has 3 S at 2.06 Å.", "At a charge of +1 the defect can capture an electron from the conduction-band bottom, which frees 1.15 eV. The atoms then move, by 3.0 amu^½ Å in mass-weighted distance, and give 0.46 eV to phonons, so the emission peaks at 0.69 eV. Of that relaxation, 0.12 eV is the correction for the cell's size, mostly for the ions' polarisation beyond it. The motion and its forces are only those within the cell. By the forces that set off that motion, the phonons' mean energy is 27 meV, and so the Huang–Rhys factor is 17. That makes the band 0.26 eV wide at half its height in the cold, and 0.38 eV at 300 K. The two states' parabolas cross 0.25 eV up, which is the classical barrier to capture without light. Any error in HSE06's gap passes into these energies. Stiff modes rule the phonons' mean energy, so the Huang–Rhys factor is a lower bound. In our tests in GaN, this method's emission peaks were 0.15 to 0.9 eV too low.", "The search stops at a charge of +4, though the defect has more electrons to lose. So a level may be missing, and the formation energy too high where the Fermi level is low.", "With the Fermi level at the valence-band top, the formation energy is 6.93 eV at a charge of −2. By these runs that charge is never stable, and in a larger cell the defect may not keep it.", "With the Fermi level less than 0.33 eV above the valence-band top its energy is below zero, so it would form until it had pushed the Fermi level back.", "At a charge of −1, where it isn't stable, the last carriers may be the band's own, which only so small a cell holds near the defect. The size correction reaches 2.4 eV, so the energy at a charge of +4 and +3 is less sure. The level (+4/+3) lies inside r²SCAN's own valence band, and would leave the gap if it moved with that edge to HSE06's. The charges +3 and +1 are stable by 0.04 eV at most, which is within this method's error, so they may not all be stable. Each charge's spin was chosen at a k-point that splits degenerate levels, and in PBEsol unless another came close there, so a higher one may be the true one. Only the nearest neighbours are listed, so longer bonds may be left out.", "Another form of this crystal is 4 meV per atom lower, so this one may be unstable to a distortion that this supercell can't hold."]}, "run_times": {"this_property": ["Our DFT code, HSE06 single point (12 atoms, 3×3×3 k-mesh): 15 s on 16 vCPUs (AMD EPYC).", "Our DFT code, HSE06 single point with band energies (12 atoms, 3×3×3 k-mesh, bands at 1 k-point): 16 s on 16 vCPUs (AMD EPYC).", "Our DFT code, r²SCAN single point with band energies (12 atoms, 4×4×4 k-mesh, bands at 4 k-points): 7 s on 4 vCPUs (Intel Xeon 6975P-C).", "Our DFT code, r²SCAN DFPT Γ-point phonons, permittivity and Born charges with their ground state (12 atoms, 4×4×4 k-mesh, further k-points of its own for the field's response): 62 s on 4 vCPUs (Intel Xeon 6975P-C).", "pydefect, finite-size charge corrections, 28 runs: 2 to 3 s each on 4 vCPUs (Intel Xeon), summing to 62 s.", "Its runs, timed or not, include those on the perfect crystal, and any on an element, but not those behind its hull of competing phases."]}}